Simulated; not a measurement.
{"material": "amorphous GeO₂ on InP", "family": "amorphous insulators on silicon, germanium and other cubic channels", "design": {"channel": "InP", "host": "Ge", "guest": null, "share": 0.2, "nitrogen": 0}, "what": "one periodic stack of amorphous GeO₂ and InP(001), with two interfaces", "formula": "In48Ge53O118P40", "method": "A stack is periodic, with two abrupt interfaces on InP(001), and has no native oxide, interlayer, hydrogen or fixed charge. Both of the channel's faces end in In. The insulator has just enough extra anions to take the electrons of the faces' cut bonds. The insulator was melted and quenched between the faces by the learned potential PET-MAD, with every mass set to 25 u, under restraints that keep the channel whole, its back bonds free of anions, the anions apart and the film unpolarised. Then r²SCAN relaxed it for up to about eight steps at one k-point, with the channel's inner planes held, and lined up the two sides by the potentials at their atoms. The insulator's edges are medians over 6 cells of the glass alone, which PET-MAD quenched and r²SCAN relaxed. They are from PBE0 with 1/ε∞ of exact exchange, in one snapshot of PET-MAD's zero-point and 300 K vibrations. The channel's edges are HSE06's at r²SCAN's lattice, with the valence edge raised as spin–orbit coupling raises r²SCAN's. The code is our DFT code, but for the channel's lattice and spin–orbit shift and the glass's ε∞, which are VASP's.", "check_against_measurements": {"summary": "This method failed its check, against internal photoemission from one group on 12 channels and photoemission from seven groups on silicon. Between channels, a change in the insulator's conduction edge over the channel's valence edge was 0.68 eV off (root mean square), where 0.5 was allowed and predicting no change gives 0.70. A change of insulator was 0.69 eV off for electrons, against 0.64, and 0.87 for holes, against 0.92. Without silica, both were about twice as far off as predicting no change. Against internal photoemission, the conduction edges of insulators other than silica lay 0.5 eV too low on silicon, on average, and 0.5 eV too high on germanium. Barriers for holes were 0.7 eV too high on average, and Al₂O₃'s and HfO₂'s on silicon 0.9 to 2.3 eV too high. Nine of the alloy channels weren't compared, SiGe among them. The channel's gap, which the barrier for electrons subtracts, is unchecked, as are the density, the permittivity and the bonds.", "properties": {}}, "caveats": ["The potential feels no long-range field, and it sets where the ions near the interface end up, and so the interface's dipole. Melting eight pairs again in r²SCAN moved their mean barriers by up to 0.7 eV, and the standard errors leave that out.", "A stack has a gap if r²SCAN gives it over 0.3 eV at its one k-point. The others are averaged in, and the mean is unsound if they are the majority.", "By our own rule, a cell is partly crystallised if its cations' strongest Bragg peak is over half a perfect crystal's. Glassy ones have 0.15 to 0.4 of it, and some lie between.", "The hybrid's gaps of these glasses can miss those of real films by about 2 eV either way. Silica's is 9.9 eV against a measured 8.9 (Afanas'ev and Stesmans, 2000)."], "this_stack": {"electron_barrier_ev": 1.475, "hole_barrier_ev": 3.841, "r2scan_gap_at_one_k_point_ev": 1.473}, "mean_of_all_stacks": {"electron_barrier_ev": 1.471, "hole_barrier_ev": 3.845, "percent_with_a_gap": 70.0}, "partly_crystallised": false, "strongest_bragg_peak_of_the_cations": 0.206, "mean_atom_of_the_channel_faces": {"bonds_to_insulator_anions": 2.75, "bonds_to_insulator_cations": 0.125, "bonds_along_the_face": 0.0, "share_with_under_four_bonds": 0.0}, "largest_force_left_ev_angstrom": 0.08, "quench_ps": 14.4, "structure_from_learned_potential": {"lattice_angstrom": [[11.81, 0.0, 0.0], [0.0, 11.81, 0.0], [0.0, 0.0, 35.594]], "sites_fractional": [["In", 0.9901, 0.0156, 0.4239], ["In", 0.2419, 0.2482, 0.4074], ["In", 0.0108, 0.5143, 0.4253], ["In", 0.2803, 0.7695, 0.4205], ["In", 0.5031, 0.0147, 0.403], ["In", 0.773, 0.234, 0.4163], ["In", 0.5268, 0.5362, 0.4166], ["In", 0.756, 0.773, 0.4149], ["P", 0.1245, 0.3957, 0.374], ["P", 0.3722, 0.1345, 0.3662], ["P", 0.126, 0.8776, 0.3805], ["P", 0.3753, 0.6264, 0.3748], ["P", 0.6345, 0.3738, 0.3771], ["P", 0.8865, 0.1194, 0.369], ["P", 0.6246, 0.8725, 0.3693], ["P", 0.8741, 0.625, 0.3797], ["In", 0.0062, 0.2574, 0.3324], ["In", 0.2416, 0.9931, 0.3325], ["In", 0.0039, 0.7531, 0.3359], ["In", 0.2532, 0.5045, 0.3313], ["In", 0.511, 0.2616, 0.3313], ["In", 0.7529, 0.0027, 0.3304], ["In", 0.4969, 0.7461, 0.3306], ["In", 0.7522, 0.5007, 0.3338], ["P", 0.125, 0.125, 0.2903], ["P", 0.375, 0.375, 0.2903], ["P", 0.125, 0.625, 0.2903], ["P", 0.375, 0.875, 0.2903], ["P", 0.625, 0.125, 0.2903], ["P", 0.875, 0.375, 0.2903], ["P", 0.625, 0.625, 0.2903], ["P", 0.875, 0.875, 0.2903], ["In", 0.0, 0.0, 0.2488], ["In", 0.25, 0.25, 0.2488], ["In", 0.0, 0.5, 0.2488], ["In", 0.25, 0.75, 0.2488], ["In", 0.5, 0.0, 0.2488], ["In", 0.75, 0.25, 0.2488], ["In", 0.5, 0.5, 0.2488], ["In", 0.75, 0.75, 0.2488], ["P", 0.125, 0.375, 0.2074], ["P", 0.375, 0.125, 0.2074], ["P", 0.125, 0.875, 0.2074], ["P", 0.375, 0.625, 0.2074], ["P", 0.625, 0.375, 0.2074], ["P", 0.875, 0.125, 0.2074], ["P", 0.625, 0.875, 0.2074], ["P", 0.875, 0.625, 0.2074], ["In", 0.0, 0.25, 0.1659], ["In", 0.25, 0.0, 0.1659], ["In", 0.0, 0.75, 0.1659], ["In", 0.25, 0.5, 0.1659], ["In", 0.5, 0.25, 0.1659], ["In", 0.75, 0.0, 0.1659], ["In", 0.5, 0.75, 0.1659], ["In", 0.75, 0.5, 0.1659], ["P", 0.125, 0.125, 0.1244], ["P", 0.375, 0.375, 0.1244], ["P", 0.125, 0.625, 0.1244], ["P", 0.375, 0.875, 0.1244], ["P", 0.625, 0.125, 0.1244], ["P", 0.875, 0.375, 0.1244], ["P", 0.625, 0.625, 0.1244], ["P", 0.875, 0.875, 0.1244], ["In", 0.0037, 0.9978, 0.0836], ["In", 0.2503, 0.2533, 0.0821], ["In", 0.0111, 0.4937, 0.0822], ["In", 0.2534, 0.7473, 0.0822], ["In", 0.5058, 0.9947, 0.0823], ["In", 0.7516, 0.2498, 0.0836], ["In", 0.4984, 0.4991, 0.0812], ["In", 0.7522, 0.7494, 0.0842], ["P", 0.1225, 0.3649, 0.0374], ["P", 0.39, 0.1341, 0.0429], ["P", 0.1219, 0.8669, 0.0413], ["P", 0.3752, 0.6253, 0.0384], ["P", 0.6281, 0.3711, 0.0406], ["P", 0.8935, 0.141, 0.0447], ["P", 0.6297, 0.8662, 0.0414], ["P", 0.8954, 0.6394, 0.046], ["In", 0.9869, 0.2502, 0.9871], ["In", 0.2377, 0.02, 0.013], ["In", 0.9919, 0.7569, 0.9921], ["In", 0.2441, 0.4977, 0.998], ["In", 0.5117, 0.2428, 0.9941], ["In", 0.7677, 0.003, 0.0126], ["In", 0.5207, 0.725, 0.9947], ["In", 0.7706, 0.5031, 0.013], ["Ge", 0.9835, 0.9437, 0.7893], ["Ge", 0.2771, 0.7635, 0.8382], ["O", 0.9082, 0.3585, 0.651], ["Ge", 0.2607, 0.1824, 0.4972], ["Ge", 0.3032, 0.7528, 0.7497], ["Ge", 0.0383, 0.0127, 0.6051], ["O", 0.728, 0.5257, 0.9136], ["Ge", 0.9607, 0.9812, 0.9381], ["O", 0.9658, 0.5706, 0.7879], ["Ge", 0.6293, 0.4008, 0.4905], ["Ge", 0.6321, 0.6723, 0.7869], ["Ge", 0.8754, 0.778, 0.6879], ["O", 0.5274, 0.0284, 0.7974], ["O", 0.5592, 0.5073, 0.7022], ["O", 0.1195, 0.6438, 0.9058], ["O", 0.6281, 0.6996, 0.7388], ["O", 0.8974, 0.9836, 0.617], ["O", 0.0482, 0.0186, 0.5566], ["Ge", 0.0762, 0.3551, 0.8901], ["O", 0.5338, 0.1247, 0.7037], ["O", 0.596, 0.315, 0.6606], ["O", 0.0831, 0.5816, 0.9781], ["Ge", 0.5471, 0.7463, 0.4875], ["Ge", 0.1507, 0.7902, 0.9087], ["Ge", 0.4331, 0.1356, 0.9028], ["O", 0.2121, 0.6961, 0.6545], ["Ge", 0.2348, 0.5599, 0.8921], ["O", 0.4577, 0.8773, 0.9754], ["O", 0.7822, 0.7077, 0.6582], ["Ge", 0.3484, 0.5063, 0.6007], ["O", 0.6929, 0.385, 0.851], ["O", 0.0318, 0.5575, 0.6719], ["Ge", 0.8758, 0.4004, 0.604], ["O", 0.1404, 0.3323, 0.6727], ["O", 0.136, 0.5704, 0.5286], ["O", 0.6794, 0.1411, 0.9859], ["Ge", 0.6307, 0.116, 0.473], ["Ge", 0.7374, 0.654, 0.9373], ["Ge", 0.4649, 0.8938, 0.7988], ["O", 0.3839, 0.9145, 0.4351], ["O", 0.3225, 0.6415, 0.8638], ["O", 0.0389, 0.6866, 0.5935], ["O", 0.4854, 0.391, 0.5019], ["O", 0.6676, 0.2605, 0.4717], ["O", 0.8913, 0.7062, 0.7301], ["O", 0.3443, 0.3954, 0.5689], ["Ge", 0.1047, 0.7631, 0.6286], ["O", 0.2992, 0.5161, 0.9351], ["O", 0.4869, 0.0821, 0.4728], ["Ge", 0.1791, 0.1339, 0.9355], ["Ge", 0.7894, 0.9892, 0.6503], ["Ge", 0.5249, 0.6499, 0.7072], ["O", 0.7437, 0.1259, 0.6583], ["O", 0.0978, 0.2745, 0.9314], ["O", 0.3897, 0.8734, 0.7566], ["Ge", 0.6524, 0.2024, 0.6866], ["O", 0.1323, 0.1405, 0.9842], ["O", 0.5632, 0.647, 0.5225], ["O", 0.2901, 0.184, 0.9061], ["Ge", 0.0529, 0.4912, 0.7595], ["Ge", 0.0182, 0.4134, 0.6765], ["Ge", 0.1304, 0.6574, 0.6947], ["O", 0.4381, 0.986, 0.9012], ["O", 0.3885, 0.6535, 0.7263], ["Ge", 0.0212, 0.2383, 0.465], ["Ge", 0.9734, 0.5223, 0.9505], ["O", 0.6567, 0.0898, 0.425], ["O", 0.2575, 0.7044, 0.794], ["O", 0.9801, 0.4572, 0.9067], ["O", 0.099, 0.1356, 0.7108], ["O", 0.8788, 0.8776, 0.5224], ["O", 0.7262, 0.9132, 0.8465], ["O", 0.0182, 0.7679, 0.6722], ["Ge", 0.4485, 0.4883, 0.9428], ["Ge", 0.5713, 0.1538, 0.8199], ["Ge", 0.3928, 0.1763, 0.7062], ["O", 0.3953, 0.4666, 0.6457], ["O", 0.9578, 0.4045, 0.7271], ["O", 0.0616, 0.8434, 0.9437], ["Ge", 0.3952, 0.9649, 0.4819], ["O", 0.3133, 0.2554, 0.4586], ["Ge", 0.6447, 0.405, 0.8049], ["Ge", 0.4858, 0.4036, 0.6773], ["Ge", 0.7299, 0.1501, 0.9394], ["O", 0.8898, 0.6499, 0.9471], ["O", 0.771, 0.6896, 0.8028], ["O", 0.2028, 0.5233, 0.6064], ["O", 0.65, 0.494, 0.454], ["O", 0.8919, 0.9158, 0.9005], ["O", 0.7203, 0.4303, 0.5265], ["O", 0.1086, 0.9686, 0.7645], ["O", 0.3678, 0.8804, 0.8358], ["Ge", 0.747, 0.9066, 0.8949], ["O", 0.765, 0.4187, 0.7758], ["O", 0.5048, 0.695, 0.4444], ["Ge", 0.1577, 0.1843, 0.6678], ["O", 0.3578, 0.2028, 0.5337], ["O", 0.0777, 0.0445, 0.9149], ["Ge", 0.1728, 0.0984, 0.7518], ["O", 0.1516, 0.1704, 0.7944], ["O", 0.4699, 0.8613, 0.5069], ["O", 0.1309, 0.9045, 0.6201], ["O", 0.9237, 0.2359, 0.7797], ["O", 0.303, 0.152, 0.6669], ["O", 0.2772, 0.0152, 0.9557], ["O", 0.7476, 0.2434, 0.723], ["Ge", 0.6567, 0.7644, 0.6384], ["O", 0.2614, 0.7106, 0.4737], ["O", 0.1548, 0.5508, 0.7313], ["O", 0.8971, 0.9181, 0.98], ["O", 0.0367, 0.6512, 0.4593], ["O", 0.7603, 0.4921, 0.6017], ["Ge", 0.1319, 0.6827, 0.4956], ["O", 0.5523, 0.7771, 0.8089], ["O", 0.8452, 0.9067, 0.441], ["O", 0.5388, 0.7275, 0.6659], ["O", 0.1162, 0.2218, 0.5035], ["O", 0.179, 0.7708, 0.7244], ["O", 0.3197, 0.1118, 0.7441], ["O", 0.6884, 0.7975, 0.4741], ["O", 0.0957, 0.1696, 0.4272], ["O", 0.1585, 0.8261, 0.861], ["O", 0.6848, 0.029, 0.9146], ["O", 0.1924, 0.4315, 0.8724], ["O", 0.4072, 0.3237, 0.7103], ["O", 0.5151, 0.4131, 0.9064], ["O", 0.5084, 0.6195, 0.9474], ["O", 0.6339, 0.7249, 0.5923], ["O", 0.4168, 0.4018, 0.9819], ["O", 0.1018, 0.7992, 0.5249], ["Ge", 0.0238, 0.9232, 0.519], ["O", 0.6712, 0.9119, 0.636], ["O", 0.8823, 0.1249, 0.9478], ["O", 0.7964, 0.2898, 0.5841], ["O", 0.496, 0.1824, 0.8609], ["O", 0.556, 0.4833, 0.581], ["O", 0.7202, 0.1392, 0.8242], ["O", 0.4021, 0.6388, 0.5859], ["O", 0.6943, 0.6483, 0.9846], ["Ge", 0.0482, 0.2684, 0.8054], ["O", 0.1115, 0.3937, 0.7895], ["O", 0.8423, 0.9217, 0.6913], ["O", 0.6954, 0.78, 0.9153], ["O", 0.0486, 0.9864, 0.4769], ["O", 0.8922, 0.1635, 0.4575], ["Ge", 0.8406, 0.3195, 0.7498], ["O", 0.9484, 0.0288, 0.8294], ["O", 0.0197, 0.2754, 0.8535], ["Ge", 0.3741, 0.9123, 0.9379], ["O", 0.2718, 0.0288, 0.4966], ["Ge", 0.6785, 0.3875, 0.573], ["O", 0.5728, 0.2751, 0.5643], ["Ge", 0.0941, 0.5564, 0.5755], ["Ge", 0.8987, 0.6999, 0.779], ["Ge", 0.7865, 0.9101, 0.4868], ["O", 0.5141, 0.1878, 0.9393], ["Ge", 0.4449, 0.3194, 0.5439], ["O", 0.999, 0.4448, 0.5811], ["Ge", 0.6614, 0.4011, 0.898], ["O", 0.2913, 0.7954, 0.9253], ["O", 0.5788, 0.5379, 0.8005], ["Ge", 0.5443, 0.6268, 0.571], ["O", 0.7069, 0.0268, 0.5024], ["O", 0.9905, 0.7982, 0.7988], ["Ge", 0.7993, 0.0155, 0.8191], ["O", 0.5631, 0.2831, 0.7942], ["O", 0.086, 0.136, 0.6282], ["O", 0.8997, 0.419, 0.9786], ["O", 0.9782, 0.3778, 0.4583], ["O", 0.8371, 0.9601, 0.774], ["O", 0.7287, 0.2892, 0.922]]}, "structure_after_r2scan": {"lattice_angstrom": [[11.81, 0.0, 0.0], [0.0, 11.81, 0.0], [0.0, 0.0, 35.594]], "sites_fractional": [["In", 0.971, 0.9973, 0.423], ["In", 0.2297, 0.2351, 0.4072], ["In", 0.9904, 0.4984, 0.4232], ["In", 0.2551, 0.7628, 0.4184], ["In", 0.4973, 0.0087, 0.403], ["In", 0.7758, 0.2367, 0.4203], ["In", 0.5216, 0.5242, 0.4137], ["In", 0.7257, 0.7539, 0.4193], ["P", 0.12, 0.3905, 0.3748], ["P", 0.367, 0.1298, 0.3663], ["P", 0.1128, 0.8737, 0.3788], ["P", 0.3697, 0.6246, 0.3759], ["P", 0.6341, 0.3696, 0.377], ["P", 0.8784, 0.1192, 0.3701], ["P", 0.6223, 0.8701, 0.3697], ["P", 0.8608, 0.6221, 0.3805], ["In", 0.0016, 0.2522, 0.3329], ["In", 0.2378, 0.9889, 0.3323], ["In", 0.9946, 0.7459, 0.3355], ["In", 0.2504, 0.5012, 0.3319], ["In", 0.5075, 0.2573, 0.3316], ["In", 0.7495, 0.0004, 0.3311], ["In", 0.4943, 0.7443, 0.3313], ["In", 0.7486, 0.4974, 0.3333], ["P", 0.125, 0.125, 0.2903], ["P", 0.375, 0.375, 0.2903], ["P", 0.125, 0.625, 0.2903], ["P", 0.375, 0.875, 0.2903], ["P", 0.625, 0.125, 0.2903], ["P", 0.875, 0.375, 0.2903], ["P", 0.625, 0.625, 0.2903], ["P", 0.875, 0.875, 0.2903], ["In", 0.0, 0.0, 0.2488], ["In", 0.25, 0.25, 0.2488], ["In", 0.0, 0.5, 0.2488], ["In", 0.25, 0.75, 0.2488], ["In", 0.5, 0.0, 0.2488], ["In", 0.75, 0.25, 0.2488], ["In", 0.5, 0.5, 0.2488], ["In", 0.75, 0.75, 0.2488], ["P", 0.125, 0.375, 0.2074], ["P", 0.375, 0.125, 0.2074], ["P", 0.125, 0.875, 0.2074], ["P", 0.375, 0.625, 0.2074], ["P", 0.625, 0.375, 0.2074], ["P", 0.875, 0.125, 0.2074], ["P", 0.625, 0.875, 0.2074], ["P", 0.875, 0.625, 0.2074], ["In", 0.0, 0.25, 0.1659], ["In", 0.25, 0.0, 0.1659], ["In", 0.0, 0.75, 0.1659], ["In", 0.25, 0.5, 0.1659], ["In", 0.5, 0.25, 0.1659], ["In", 0.75, 0.0, 0.1659], ["In", 0.5, 0.75, 0.1659], ["In", 0.75, 0.5, 0.1659], ["P", 0.125, 0.125, 0.1244], ["P", 0.375, 0.375, 0.1244], ["P", 0.125, 0.625, 0.1244], ["P", 0.375, 0.875, 0.1244], ["P", 0.625, 0.125, 0.1244], ["P", 0.875, 0.375, 0.1244], ["P", 0.625, 0.625, 0.1244], ["P", 0.875, 0.875, 0.1244], ["In", 0.0024, 0.998, 0.0831], ["In", 0.2511, 0.2514, 0.0823], ["In", 0.0079, 0.4965, 0.0827], ["In", 0.2517, 0.7482, 0.0821], ["In", 0.5052, 0.9942, 0.0819], ["In", 0.7488, 0.2512, 0.0835], ["In", 0.4969, 0.4991, 0.081], ["In", 0.748, 0.7531, 0.0837], ["P", 0.1231, 0.3681, 0.0384], ["P", 0.3845, 0.1298, 0.0416], ["P", 0.1156, 0.8622, 0.0402], ["P", 0.3708, 0.6232, 0.0375], ["P", 0.6197, 0.3655, 0.0395], ["P", 0.8868, 0.1386, 0.0435], ["P", 0.6232, 0.8645, 0.0388], ["P", 0.8882, 0.6369, 0.0454], ["In", 0.9907, 0.2561, 0.992], ["In", 0.2329, 0.014, 0.012], ["In", 0.9823, 0.7512, 0.9915], ["In", 0.2385, 0.498, 0.9967], ["In", 0.5012, 0.238, 0.992], ["In", 0.7601, 0.0039, 0.01], ["In", 0.5127, 0.7196, 0.9926], ["In", 0.7633, 0.4979, 0.0135], ["Ge", 0.9578, 0.926, 0.7885], ["Ge", 0.2492, 0.7496, 0.8355], ["O", 0.8938, 0.3315, 0.6477], ["Ge", 0.2458, 0.1611, 0.4962], ["Ge", 0.2718, 0.7412, 0.7468], ["Ge", 0.0178, 0.9991, 0.6027], ["O", 0.715, 0.5122, 0.9113], ["Ge", 0.9394, 0.9709, 0.9361], ["O", 0.9285, 0.5538, 0.7845], ["Ge", 0.6011, 0.3823, 0.4933], ["Ge", 0.5987, 0.66, 0.7841], ["Ge", 0.8431, 0.7623, 0.6849], ["O", 0.4973, 0.0164, 0.7946], ["O", 0.5296, 0.4957, 0.7004], ["O", 0.1023, 0.6292, 0.9038], ["O", 0.5954, 0.6893, 0.736], ["O", 0.8736, 0.9767, 0.6124], ["O", 0.0476, 0.0058, 0.555], ["Ge", 0.0567, 0.3432, 0.89], ["O", 0.5074, 0.1077, 0.7034], ["O", 0.5684, 0.2998, 0.6607], ["O", 0.0728, 0.575, 0.9765], ["Ge", 0.5487, 0.7306, 0.488], ["Ge", 0.1298, 0.7763, 0.9064], ["Ge", 0.4112, 0.1256, 0.9015], ["O", 0.1818, 0.677, 0.6525], ["Ge", 0.2178, 0.5462, 0.89], ["O", 0.4379, 0.8658, 0.9725], ["O", 0.7498, 0.6907, 0.6554], ["Ge", 0.316, 0.4831, 0.6011], ["O", 0.6723, 0.3783, 0.8471], ["O", 0.0028, 0.5371, 0.6702], ["Ge", 0.8507, 0.3808, 0.6025], ["O", 0.1183, 0.3129, 0.6746], ["O", 0.1249, 0.5525, 0.5287], ["O", 0.6623, 0.136, 0.983], ["Ge", 0.6226, 0.1036, 0.4717], ["Ge", 0.7224, 0.6399, 0.9359], ["Ge", 0.4328, 0.883, 0.7959], ["O", 0.3719, 0.8968, 0.4319], ["O", 0.2996, 0.6267, 0.8592], ["O", 0.0125, 0.669, 0.591], ["O", 0.4584, 0.3645, 0.5049], ["O", 0.6561, 0.248, 0.4756], ["O", 0.8589, 0.6934, 0.7275], ["O", 0.315, 0.3667, 0.5716], ["Ge", 0.0758, 0.7454, 0.6265], ["O", 0.2882, 0.51, 0.9325], ["O", 0.4796, 0.06, 0.4675], ["Ge", 0.1603, 0.1231, 0.9351], ["Ge", 0.763, 0.9746, 0.645], ["Ge", 0.4939, 0.6383, 0.7042], ["O", 0.7089, 0.1078, 0.6543], ["O", 0.079, 0.2638, 0.9312], ["O", 0.3583, 0.8622, 0.7534], ["Ge", 0.6253, 0.1841, 0.6851], ["O", 0.125, 0.1357, 0.9843], ["O", 0.5227, 0.6223, 0.5197], ["O", 0.2683, 0.1727, 0.9044], ["Ge", 0.0211, 0.4758, 0.7579], ["Ge", 0.9949, 0.393, 0.6754], ["Ge", 0.0985, 0.641, 0.6927], ["O", 0.417, 0.9764, 0.8985], ["O", 0.3567, 0.643, 0.7225], ["Ge", 0.0048, 0.2162, 0.4631], ["Ge", 0.9617, 0.5161, 0.9493], ["O", 0.6534, 0.091, 0.4238], ["O", 0.2277, 0.6925, 0.791], ["O", 0.9635, 0.4481, 0.9057], ["O", 0.073, 0.1125, 0.7096], ["O", 0.8754, 0.8791, 0.5248], ["O", 0.7024, 0.897, 0.8452], ["O", 0.9858, 0.7464, 0.6693], ["Ge", 0.4377, 0.484, 0.9403], ["Ge", 0.5437, 0.14, 0.818], ["Ge", 0.3669, 0.1601, 0.7065], ["O", 0.3625, 0.45, 0.6468], ["O", 0.9299, 0.3853, 0.7251], ["O", 0.0433, 0.8308, 0.9411], ["Ge", 0.3848, 0.9456, 0.4786], ["O", 0.3027, 0.2334, 0.4585], ["Ge", 0.6153, 0.3928, 0.8022], ["Ge", 0.4574, 0.3879, 0.6773], ["Ge", 0.7104, 0.1372, 0.9362], ["O", 0.8746, 0.6402, 0.9452], ["O", 0.7375, 0.6777, 0.7998], ["O", 0.1691, 0.4964, 0.6065], ["O", 0.6198, 0.475, 0.4571], ["O", 0.8712, 0.9019, 0.8988], ["O", 0.6875, 0.4197, 0.53], ["O", 0.085, 0.9511, 0.7648], ["O", 0.3355, 0.8699, 0.8326], ["Ge", 0.726, 0.8931, 0.8939], ["O", 0.7297, 0.4045, 0.7703], ["O", 0.5525, 0.6935, 0.4397], ["Ge", 0.134, 0.1653, 0.6676], ["O", 0.3358, 0.1769, 0.5349], ["O", 0.0582, 0.035, 0.9144], ["Ge", 0.1453, 0.0822, 0.7515], ["O", 0.1203, 0.1574, 0.793], ["O", 0.4604, 0.8425, 0.5034], ["O", 0.1018, 0.8871, 0.6197], ["O", 0.8927, 0.2251, 0.7802], ["O", 0.2796, 0.1346, 0.6668], ["O", 0.2584, 0.0026, 0.9538], ["O", 0.7285, 0.2188, 0.7199], ["Ge", 0.6265, 0.7478, 0.6343], ["O", 0.2477, 0.6937, 0.4711], ["O", 0.1228, 0.5371, 0.73], ["O", 0.8855, 0.909, 0.9793], ["O", 0.0227, 0.6261, 0.4605], ["O", 0.7308, 0.4675, 0.606], ["Ge", 0.1211, 0.6642, 0.4949], ["O", 0.5182, 0.7646, 0.8057], ["O", 0.8248, 0.8903, 0.4426], ["O", 0.5093, 0.716, 0.6629], ["O", 0.1016, 0.2087, 0.5013], ["O", 0.1469, 0.7567, 0.7214], ["O", 0.2921, 0.0989, 0.7445], ["O", 0.6932, 0.7745, 0.4865], ["O", 0.0827, 0.1532, 0.4257], ["O", 0.1298, 0.8096, 0.8581], ["O", 0.6603, 0.0159, 0.9119], ["O", 0.1744, 0.4161, 0.8716], ["O", 0.3814, 0.3074, 0.7106], ["O", 0.4998, 0.4066, 0.9033], ["O", 0.4979, 0.6154, 0.944], ["O", 0.5987, 0.705, 0.5887], ["O", 0.4095, 0.3991, 0.9799], ["O", 0.0917, 0.7803, 0.5247], ["Ge", 0.0216, 0.9087, 0.5174], ["O", 0.6488, 0.8937, 0.6293], ["O", 0.8577, 0.1054, 0.9445], ["O", 0.7719, 0.2715, 0.5823], ["O", 0.4716, 0.1725, 0.8589], ["O", 0.5253, 0.4656, 0.5826], ["O", 0.6924, 0.1227, 0.8207], ["O", 0.3656, 0.6147, 0.5838], ["O", 0.6808, 0.635, 0.9832], ["Ge", 0.0189, 0.2561, 0.8053], ["O", 0.0809, 0.3812, 0.7885], ["O", 0.8148, 0.9072, 0.6863], ["O", 0.6769, 0.7656, 0.9141], ["O", 0.0478, 0.9568, 0.4732], ["O", 0.881, 0.1335, 0.4606], ["Ge", 0.8116, 0.3027, 0.7481], ["O", 0.9213, 0.0133, 0.8277], ["O", 0.9967, 0.2638, 0.8535], ["Ge", 0.3543, 0.9006, 0.9352], ["O", 0.2618, 0.0081, 0.4946], ["Ge", 0.6492, 0.3686, 0.5756], ["O", 0.5459, 0.2545, 0.5689], ["Ge", 0.0682, 0.5379, 0.5737], ["Ge", 0.8656, 0.6858, 0.7764], ["Ge", 0.778, 0.8993, 0.4898], ["O", 0.4935, 0.1794, 0.9372], ["Ge", 0.4191, 0.2943, 0.5469], ["O", 0.9637, 0.434, 0.5759], ["Ge", 0.6452, 0.3904, 0.8949], ["O", 0.2729, 0.7852, 0.9201], ["O", 0.5472, 0.5244, 0.7967], ["Ge", 0.5079, 0.605, 0.5686], ["O", 0.689, 0.0119, 0.5026], ["O", 0.962, 0.7796, 0.7962], ["Ge", 0.7724, 0.999, 0.8174], ["O", 0.5359, 0.2692, 0.792], ["O", 0.0651, 0.12, 0.6272], ["O", 0.8913, 0.4135, 0.9786], ["O", 0.9355, 0.3441, 0.4473], ["O", 0.8117, 0.9426, 0.7723], ["O", 0.7107, 0.2736, 0.9163]]}, "definitions": "The barrier for holes is the channel's valence edge less the insulator's, and that for electrons is the insulator's conduction edge less the channel's. By our own rule, the glass's valence edge passes over one filled level for every 20 anions, which in oxides usually puts it 0.2 to 0.7 eV under the highest, and with nitrogen can put it further. Its conduction edge passes over up to as many empty levels that are spread over fewer than ten atoms.", "run_times": ["r²SCAN and HSE06 on the channel's crystal in our DFT code (8 atoms): 28 s on 16 vCPUs (AMD EPYC).", "melt, quench and vibrations of the glass with PET-MAD, 6 runs (114 atoms): 2,234 to 2,953 s each on 4 vCPUs (AMD EPYC).", "r²SCAN relaxation of the glass in our DFT code, 6 runs (114 atoms): 148 to 634 s each on 16 vCPUs (AMD EPYC, Intel Xeon).", "levels of the glass in our DFT code, once with HSE06 and twice with dielectric-dependent PBE0, 6 runs (114 atoms): 408 to 4,064 s each on 16 vCPUs (AMD EPYC, Intel Xeon).", "melt and quench of the insulator on the channel with PET-MAD, 10 runs (259 atoms): 1,018 to 1,522 s each on 16 vCPUs (AMD EPYC, Intel Xeon).", "r²SCAN relaxation of the stack in our DFT code, 10 runs (259 atoms): 224 to 1,243 s each on 16 vCPUs (AMD EPYC, Intel Xeon)."]}